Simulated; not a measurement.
{"formula": "RbNaPtF6", "space_group": "P312", "property": "Bader charges", "method": {"name": "r²SCAN, with Bader's analysis of the density", "program": "our DFT code", "known_error": "In our tests on over 100 crystals, our DFT code's and VASP's mean charges of an element differed by 0.01 e in the median, and by about 0.3 e at most, in perchlorates, where our DFT code's match a calculation with all the electrons."}, "notes": ["A Bader charge is not an oxidation state: in a salt it's usually smaller, and in an alloy it also counts how the atoms share the space.", "Our own script averages the atoms' charges, and gives any maximum of the density on a bond between two like atoms of a non-metal or metalloid to those atoms.", "The values leave out spin–orbit coupling.", "The remaining notes are on the crystal's structure and ground state.", "In our tests on compounds of Rh, Ir, Pd, Pt or Au with oxygen or a halogen, the gap in r²SCAN was typically 30 to 50% narrower than HSE06's, which may itself be too wide.", "With spin–orbit coupling a gap in r²SCAN is usually too narrow, so it needn't be nearer the real one than the gap without."], "values": {"mean_charges_e": {"Rb": 0.94, "Na": 0.91, "Pt": 2.02, "F": -0.65}, "mean_basin_volumes_Å3": {"Rb": 27.2, "Na": 8.4, "Pt": 12.4, "F": 16.8}}, "structure": {"cell": {"a": 5.686, "c": 5.915}, "sites": [["Rb", "1a", 0, 0, 0], ["Na", "1d", "1/3", "2/3", 0.5], ["Pt", "1f", "2/3", "1/3", 0.5], ["F", "6l", 0.3888, 0.0464, 0.686]], "relaxed_in": "r²SCAN", "starting_structure": "a calculated one from the Alexandria database"}, "ground_state": {"method": "r²SCAN", "program": "our DFT code", "energy_above_hull_meV_per_atom": 26, "magnetic_order": "none"}, "notes_on_the_results": {"notes": ["The basins leave out 10% of the cell, where the density is under 0.001 electrons per bohr³."]}, "run_times": {"this_property": ["Our DFT code, r²SCAN single point with Bader charges (9 atoms, 7×7×7 k-mesh): 26 s on 4 vCPUs (Intel Xeon)."]}}